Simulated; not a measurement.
{"series": "Adatoms at a close-packed step of Al(100)", "what_changes": "the adatom", "about": "These values are gathered from the members' own records, and the series may have further members that aren't given here. A pair of members is compared in the methods that have both. The methods disagree on it if two put it in opposite orders, each by more than any stated margin, and it's otherwise too close to tell if one is within that margin. Signs are counted likewise. A percentage is null where the mean size is within the margin. Agreement between methods doesn't show that they're right.", "quantities": [{"quantity": "barrier for hopping along the step's foot, in eV"}, {"quantity": "Ehrlich–Schwoebel barrier, by a hop, in eV", "methods_and_checks": ["Plane-wave PAW in the DFT code. Sites and paths were searched on a learned potential that was corrected to each member's first method, and were converged in every semilocal one, while any hybrid's values are single points. The steps lie only four to six rows apart, and wider terraces weren't tried. That, the slab's thinness and its k-mesh can each move a small value by a large part of itself. An Ehrlich–Schwoebel barrier is the descent's saddle less that of the terrace's hop. Against 5 measured barriers along steps, r²SCAN+rVV10's median error is 35% (0.27 eV), and against 10 measured Ehrlich–Schwoebel barriers it is 0.15 eV (120% of their mean size), with 0.68 eV the worst. PBEsol's are 39% and 136%, and RPBE's 30% and 98%. Always guessing the median measured value would err by 18% and 0.05 eV (44%), so both miss our marks. It was noticed afterwards that one measured descent probably counts from a trap at the step's brink. Counted so, r²SCAN+rVV10's median error falls to 0.10 eV (85%), which still misses. Real steps have kinks, at which descent can be easier."], "members": [{"member": "Mg"}, {"member": "Al"}, {"member": "Cr"}, {"member": "Mn", "note": "Its own record lists a doubt, and the adatom is only metastable on the surface."}, {"member": "Zn"}, {"member": "Ag"}, {"member": "In"}, {"member": "Sb"}, {"member": "Bi"}], "agreement": {"margin": 0.02, "all methods": {"on_each_member's_sign": {"agree": 8, "disagree": 0, "too_close_to_tell": 1}, "on_each_pair's_order": {"agree": 26, "disagree": 0, "too_close_to_tell": 10}}}}, {"quantity": "Ehrlich–Schwoebel barrier, by exchange, in eV", "methods_and_checks": ["Plane-wave PAW in the DFT code. Sites and paths were searched on a learned potential that was corrected to each member's first method, and were converged in every semilocal one, while any hybrid's values are single points. The steps lie only four to six rows apart, and wider terraces weren't tried. That, the slab's thinness and its k-mesh can each move a small value by a large part of itself. An Ehrlich–Schwoebel barrier is the descent's saddle less that of the terrace's hop. Against 5 measured barriers along steps, r²SCAN+rVV10's median error is 35% (0.27 eV), and against 10 measured Ehrlich–Schwoebel barriers it is 0.15 eV (120% of their mean size), with 0.68 eV the worst. PBEsol's are 39% and 136%, and RPBE's 30% and 98%. Always guessing the median measured value would err by 18% and 0.05 eV (44%), so both miss our marks. It was noticed afterwards that one measured descent probably counts from a trap at the step's brink. Counted so, r²SCAN+rVV10's median error falls to 0.10 eV (85%), which still misses. Real steps have kinks, at which descent can be easier."], "members": [{"member": "Mg"}, {"member": "Al"}, {"member": "Cr"}, {"member": "Mn", "note": "Its own record lists a doubt, and the adatom is only metastable on the surface."}, {"member": "Zn"}, {"member": "Ag"}, {"member": "In"}, {"member": "Sb"}, {"member": "Bi"}], "agreement": {"margin": 0.02, "all methods": {"on_each_member's_sign": {"agree": 7, "disagree": 2}, "on_each_pair's_order": {"agree": 30, "disagree": 4, "too_close_to_tell": 2}}}}, {"quantity": "energy at the step's foot, from the terrace, in eV", "methods_and_checks": ["Plane-wave PAW in the DFT code. Sites and paths were searched on a learned potential that was corrected to each member's first method, and were converged in every semilocal one, while any hybrid's values are single points. The steps lie only four to six rows apart, and wider terraces weren't tried. That, the slab's thinness and its k-mesh can each move a small value by a large part of itself. It is negative where the step's foot binds the adatom more strongly than the terrace does. It wasn't checked against measurements."], "members": [{"member": "Mg"}, {"member": "Al"}, {"member": "Ti", "note": "Its own record lists a doubt, and the adatom is only metastable on the surface."}, {"member": "Cr"}, {"member": "Mn", "note": "Its own record lists a doubt, and the adatom is only metastable on the surface."}, {"member": "Cu"}, {"member": "Zn"}, {"member": "Pd"}, {"member": "Ag"}, {"member": "In"}, {"member": "Sb"}, {"member": "Au"}, {"member": "Bi"}], "agreement": {"margin": 0.02, "all methods": {"on_each_member's_sign": {"agree": 9, "disagree": 2}, "on_each_pair's_order": {"agree": 46, "disagree": 0, "too_close_to_tell": 9}}}}, {"quantity": "adsorption energy at the step's foot, in eV", "methods_and_checks": ["Plane-wave PAW in the DFT code. Sites and paths were searched on a learned potential that was corrected to each member's first method, and were converged in every semilocal one, while any hybrid's values are single points. The steps lie only four to six rows apart, and wider terraces weren't tried. That, the slab's thinness and its k-mesh can each move a small value by a large part of itself. An adsorption energy is from the clean slab and the free atom, and is negative where the atom binds. Against 26 measured adsorption energies of metal atoms, nearly all on metals, r²SCAN+rVV10's median error is 26% (0.53 eV; always guessing the measured median gives 15%), and it binds too strongly in 21. That misses our mark of 10%."], "members": [{"member": "Mg"}, {"member": "Al"}, {"member": "Ti", "note": "Its own record lists a doubt, and the adatom is only metastable on the surface."}, {"member": "Cr"}, {"member": "Mn", "note": "Its own record lists a doubt, and the adatom is only metastable on the surface."}, {"member": "Ni", "note": "Its own record lists a doubt, and the adatom is only metastable on the surface."}, {"member": "Cu"}, {"member": "Zn"}, {"member": "Zr", "note": "Its own record lists a doubt, and the adatom is only metastable on the surface."}, {"member": "Nb", "note": "Its own record lists a doubt, and the adatom is only metastable on the surface."}, {"member": "Mo", "note": "Its own record lists a doubt, and the adatom is only metastable on the surface."}, {"member": "Rh", "note": "Its own record lists a doubt, and the adatom is only metastable on the surface."}, {"member": "Pd"}, {"member": "Ag"}, {"member": "In"}, {"member": "Sb"}, {"member": "Hf", "note": "Its own record lists a doubt, and the adatom is only metastable on the surface."}, {"member": "Ta", "note": "Its own record lists a doubt, and the adatom is only metastable on the surface."}, {"member": "W", "note": "Its own record lists a doubt, and the adatom is only metastable on the surface."}, {"member": "Ir", "note": "Its own record lists a doubt, and the adatom is only metastable on the surface."}, {"member": "Pt"}, {"member": "Au"}, {"member": "Bi"}], "agreement": {"margin": 0.02, "all methods": {"on_each_member's_sign": {"agree": 23, "disagree": 0}, "on_each_pair's_order": {"agree": 232, "disagree": 19, "too_close_to_tell": 2}}}}]}